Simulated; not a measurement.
{"title": "Solution and diffusion of Ar in amorphous Ti₃₇Al₂₇C₃₆", "host": "amorphous Ti₃₇Al₂₇C₃₆", "guest": "Ar", "method": "Plane-wave PAW DFT in VASP 6.6.1, as means over periodic cells of 100 to 120 atoms that learned potentials quenched. The learned potential PET-MAD-S 1.6 mapped the guest's sites and hops. r²SCAN chose among them, and relaxed the lowest site and the highest saddle. PBEsol and RPBE are single points on those structures, scaled to their own volumes of the host, and may themselves prefer others. The searches, relaxations and vibrations used 400 eV, the k-point (¼, ¼, ¼), Gaussian smearing of 0.15 eV and, for most elements, cheaper PAW files. The final single points used 500 eV, a shifted 2×2×2 mesh and smearing of 0.1 eV, extrapolated to none, with the files C_GW_new, Al, Ar_GW, Ti_sv. Atoms were moved without spin. r²SCAN's final run was repeated from starting moments for the glass alone, and for another structure if that or a rough test of its own gained over 0.01 eV. The lower counts, and the other methods have no spin. r²SCAN favours moments, so a few μB in a cell needn't mean that the real glass is magnetic. The potential's own forces on the glass alone were subtracted from it, and we added weak springs against the glass's rearrangements, which it puts too low. Sites and tops were ranked by DFT's single points, less the potential's estimate of their further relaxation, and it also chose the steps of DFT's relaxations. The highest saddle was converged on DFT's forces, has a negative curvature along its mode, and was relaxed to both sides. The energies of the other sites and tops are r²SCAN's single points at structures that the potential relaxed, and so are too high, and can lie over the converged saddle. The chain's neighbours and jumps are all the potential's, and its sample of places is spread evenly over the potential's ranking.", "lab_check": "This sort of case hasn't been checked against measurements. For H in metallic glasses, the same calculation mostly gave barriers that were too high, by 30 to 80%, and too low a D.", "known_errors": "Six cells with H, O or F were repeated in r²SCAN in four ways: on a 3×3×3 mesh, at 600 eV with more exact PAW files, relaxed on the final settings, and in a second program (our DFT code). The activation energy of diffusion moved by at most 0.08 eV or 6%, and the solution energy by at most 0.03 eV or 14% for H, and 0.11 eV or 3% for O and F. The search can err by more. A harder map, from another seed, changed neither energy in three cells with H. In six with O or F it left the solution energy alone, and changed the activation energy by −7 to +3%, or once by −13% through a fall of the glass's own. In three with Cl it moved the solution energy by −0.9 to +0.2 eV (up to 70%), and the activation energy by −8 to +39%. Relaxing four more sites in DFT gave a lower total energy in 2 of 12 cells with O or F, by 8 and 24% of the activation energy, perhaps through falls of the glass's own. No other guest had these tests. They came before a further search, with the guest in each host atom's place, which a cell names if it had it. Between the cells of one glass, the activation energy of diffusion has a standard deviation of about 15%. The solution energy's is 0.06 eV for H in alloys and 0.2 eV in nitrides and carbides (of a typical 0.4 eV), 0.2 to 0.3 eV for N, O and F (about 10%), 0.3 to 0.4 eV for B, C and Cl (35 to 50%), and 0.2, 0.45 and 0.7 eV for He, S and Ar (about 20%). Br's is 0.7 eV, as large as its typical value. A smaller difference between two hosts may be chance.", "the_host": {"cells": "3 periodic cells with no surface, chosen from four or five for a low energy and no strong Bragg peak, though so small a cell can be partly ordered or demixed. Learned potentials quenched them from the melt (NEP89, under 1 GPa, at about 8 and 10 K/ps; PET-MAD-S 1.6 at about 200 K/ps). The learned PET-MAD-S 1.6 annealed each briefly and kept whichever of 550 or more local disturbances, swaps of unlike atoms among them, lowered it, and r²SCAN relaxed it to about zero stress, in our DFT code, which also gave its density and modulus. Such a glass can still settle further, and a deposited film can be more porous, less pure or crystalline.", "atoms_in_a_cell": {"Al": 30, "C": 40, "Ti": 40}, "density_g_cm3": 3.9, "rough_bulk_modulus_GPa": 140}, "definitions": "The guest is one added, neutral atom in a cell of fixed size. No atom is taken out, so a slow reaction with the film could end lower. Its solution energy is that of the lowest site found, over the glass and one atom's share of Ar gas, in the same method. The activation energy of permeation is that of the highest saddle on the lowest chain of hops found that repeats without end, in whichever direction is easiest, from the same zero, and can be negative. That of diffusion is the difference of the two. Both are for a dilute guest that has found the lowest site, with no pores, surfaces or other guests, and none of the three includes vibrations. A chain restores the glass once in each period, so any easier way that leaves it changed, as by trading places with its atoms, is missed. Sites at which the potential shows that the glass has had a fall of its own aren't used. Where DFT still finds that the glass's moves at the site or the saddle lower it without the guest, that energy counts from the lower glass. The guest's own damage can hide such a fall, and none is taken out of the total energies of the chain and the other places. Vibrations are the guest's own, harmonic, with the host held, and at the saddle the two highest count. All three can be real there, since the unstable mode also moves the host. A zero-point term is to be added to its energy. D can be off by several orders of magnitude, and by most when cold. It's the chain's mean squared jump times the quantum harmonic rate from the lowest site over the highest saddle, with no tunnelling, no other sites filled and no other saddles. Its mean over the cells is geometric. A partial volume comes from the rise in pressure and the host's rough bulk modulus, and so does the estimated change at a relaxed volume, which isn't included in any value. Neighbours are at most 15% farther than the nearest atom, or 28% once each distance is divided by the sum of the two covalent radii. atoms_near gives the x, y and z from the guest, in Å, of the atoms within 3.4 Å. Charges are Bader's.", "means_over_the_cells": {"solution_energy_eV": {"r²SCAN": 3.52, "PBEsol": 3.49, "RPBE": 3.89}, "activation_energy_of_permeation_eV": {"r²SCAN": 6.64, "PBEsol": 6.42, "RPBE": 6.72}, "activation_energy_of_diffusion_eV": {"r²SCAN": 3.12, "PBEsol": 2.91, "RPBE": 2.74}, "zero-point_terms_eV": {"r²SCAN": {"solution_energy": 0.03, "activation_energy_of_permeation": 0.03, "activation_energy_of_diffusion": -0.01}}, "log10_of_D_in_m²_per_s": {"25 °C": {"r²SCAN": -59.9, "PBEsol": -56.3, "RPBE": -53.5, "spread": 6.4}, "100 °C": {"r²SCAN": -49.3, "PBEsol": -46.5, "RPBE": -44.2, "spread": 5.1}, "400 °C": {"r²SCAN": -30.5, "PBEsol": -29.0, "RPBE": -27.7, "spread": 2.8}}, "log10_of_the_ideal_gas's_pressure_in_bar_that_half_fills_the_lowest_site": {"25 °C": {"r²SCAN": 66.3, "PBEsol": 65.8, "RPBE": 72.7, "spread": 6.8}, "100 °C": {"r²SCAN": 54.3, "PBEsol": 53.9, "RPBE": 59.4, "spread": 5.5}, "400 °C": {"r²SCAN": 33.0, "PBEsol": 32.8, "RPBE": 35.8, "spread": 3.0}}}, "methods_agree_on_the_sign_of": {"solution_energy": true, "activation_energy_of_permeation": true}, "methods'_spread_as_a_%_of_the_activation_energy_of_diffusion": 12, "by_cell": {"cell 1": {"search": "On the potential, 220 starts, 100 shakes of the lower sites and 634 rough paths gave sites at 77 places over 1 Å apart, and 41 saddles. No saddles were found to join 22 of the paths that were refined, which count by their highest points. Of its 191 minima, 6 weren't used, as the glass there had made a move that, on the potential, also lowers it without the guest. In its further search for the lowest site, 1166 starts had the guest in a host atom's place, and that atom in a hole beside it.", "solution_energy_eV": {"r²SCAN": 3.3, "PBEsol": 3.25, "RPBE": 3.75}, "activation_energy_of_permeation_eV": {"r²SCAN": 6.62, "PBEsol": 6.36, "RPBE": 6.76}, "activation_energy_of_diffusion_eV": {"r²SCAN": 3.32, "PBEsol": 3.11, "RPBE": 3.01}, "r²SCAN": {"lowest_site": {"neighbours_Å": "Al 2.62, Ti 2.66, Ti 2.72, Ti 2.80, C 2.81, C 2.97, C 2.97", "charge_e": -0.19, "cell's_moment_μB": {"with_the_guest": 0.0, "glass_alone": 0.0}, "wavenumbers_per_cm": "153, 178, 231", "partial_volume_Å³": 18.2, "estimated_change_at_a_relaxed_volume_eV": -0.1, "host's_largest_move_Å": "Ti 4.55", "without_the_guest": "the glass relaxes to another state, at +0.49 eV on the searches' settings", "atoms_near": "Al -0.40 2.38 -1.03; Ti -1.38 1.00 2.05; Ti 0.69 -2.61 0.31; Ti 1.27 0.25 -2.48; C -0.57 -1.83 2.06; C -0.52 2.77 0.93; C 1.69 -1.77 -1.68; Al -2.48 -1.38 -1.38; C 1.16 0.80 2.92; C -1.14 -2.91 -1.03; Al 3.04 -1.33 -0.28; Al 2.81 0.73 1.72"}, "highest_saddle": {"neighbours_Å": "Ti 2.30, C 2.48, Al 2.56, Ti 2.63", "charge_e": -0.2, "cell's_moment_μB": {"with_the_guest": 0.0, "glass_alone": 0.0}, "wavenumbers_per_cm": "144, 190, 340", "partial_volume_Å³": 22.9, "estimated_change_at_a_relaxed_volume_eV": -0.16, "host's_largest_move_Å": "Al 1.60", "without_the_guest": "the glass relaxes to another state, at +0.33 eV on the searches' settings", "atoms_near": "Ti -0.68 -1.80 -1.26; C 1.42 1.98 0.48; Al 1.88 0.09 1.73; Ti -2.57 0.20 -0.53; C 0.24 0.19 2.78; C -1.29 0.12 -2.49; C -2.08 -1.89 0.22; C -2.35 0.64 1.53; Ti 0.93 1.33 -2.47; Ti -0.59 2.98 0.28; Ti -1.48 -0.80 2.56; C 2.02 -2.02 1.57; Al 2.55 -1.27 -1.77"}, "total_energies_over_the_lowest_site's_on_the_searches'_settings_eV": {"an_even_sample_of_the_places": [["1 Ti", 1.2], ["1 Al, 3 Ti", 1.88], ["3 Al, 2 C, 4 Ti", 2.72], ["1 Al, 1 C, 3 Ti", 2.25], ["1 Al, 5 Ti", 2.66], ["3 Ti", 3.42], ["2 Al, 3 Ti", 3.31], ["2 Al, 1 C, 3 Ti", 4.07], ["2 Al, 3 C, 4 Ti", 4.56], ["1 Al, 2 C, 3 Ti", 5.02]], "one_period_of_the_chain": [{"from": "1 Al, 1 C, 3 Ti", "site_eV": 2.67, "jump_Å": 2.2, "through": "1 Al, 1 C, 3 Ti", "converged_saddle_eV": 3.4}, {"from": "1 Al, 3 C, 4 Ti", "site_eV": 2.13, "jump_Å": 0.6, "through": "2 C, 4 Ti", "rough_path's_top_eV": 2.66}, {"from": "2 C, 4 Ti", "site_eV": 2.67, "jump_Å": 1.1, "through": "2 C, 5 Ti", "top_eV": 2.64}, {"from": "1 C, 5 Ti", "site_eV": 1.19, "jump_Å": 0.2, "through": "2 C, 5 Ti", "top_eV": 2.97}, {"from": "1 C, 5 Ti", "site_eV": 2.94, "jump_Å": 0.0, "saddle": "none on the potential"}, {"from": "1 C, 5 Ti", "site_eV": 2.86, "jump_Å": 0.5, "through": "1 C, 5 Ti", "top_eV": 3.51}, {"from": "1 C, 5 Ti", "site_eV": 2.53, "jump_Å": 0.4, "through": "1 C, 5 Ti", "top_eV": 2.79}, {"from": "2 C, 5 Ti", "site_eV": 2.32, "jump_Å": 2.2, "through": "2 C, 4 Ti", "top_eV": 3.06}, {"from": "1 Al, 4 Ti", "site_eV": 2.39, "jump_Å": 0.1, "through": "1 Al, 4 Ti", "top_eV": 2.59}, {"from": "1 Al, 4 Ti", "site_eV": 2.17, "jump_Å": 0.6, "through": "2 Al, 1 C, 4 Ti", "rough_path's_top_eV": 3.36}, {"from": "1 Al, 1 C, 6 Ti", "site_eV": 2.69, "jump_Å": 0.7, "through": "2 Al, 1 C, 5 Ti", "top_eV": 2.81}, {"from": "2 Al, 5 Ti", "site_eV": 2.57, "jump_Å": 2.8, "through": "1 Al, 6 Ti", "rough_path's_top_eV": 3.73}, {"from": "1 Al, 3 Ti", "site_eV": 1.88, "jump_Å": 0.2, "through": "2 Al, 3 Ti", "top_eV": 2.06}, {"from": "2 Al, 1 C, 4 Ti", "site_eV": 2.07, "jump_Å": 2.5, "through": "2 Al, 5 Ti", "top_eV": 2.59}, {"from": "1 Al, 1 C, 3 Ti", "site_eV": 1.04, "jump_Å": 0.6, "through": "1 Al, 1 C, 3 Ti", "top_eV": 1.09}, {"from": "2 Al, 2 C, 5 Ti", "site_eV": 0.78, "jump_Å": 0.4, "through": "2 Al, 2 Ti", "top_eV": 1.17}, {"from": "2 Al, 2 Ti", "site_eV": 1.16, "jump_Å": 2.3, "through": "1 Al, 4 Ti", "top_eV": 3.21}, {"from": "1 Al, 1 C, 3 Ti", "site_eV": 1.18, "jump_Å": 0.1, "through": "1 Al, 2 C, 3 Ti", "top_eV": 2.46}, {"from": "1 C, 3 Ti", "site_eV": 2.0, "jump_Å": 2.0, "through": "2 C, 4 Ti", "rough_path's_top_eV": 3.28}, {"from": "2 Al, 1 C, 5 Ti", "site_eV": 2.51, "jump_Å": 0.1, "through": "2 Al, 4 Ti", "rough_path's_top_eV": 2.7}, {"from": "2 Al, 4 Ti", "site_eV": 2.69, "jump_Å": 1.2, "through": "2 Al, 5 Ti", "top_eV": 3.08}, {"from": "2 Al, 1 C, 3 Ti", "site_eV": 2.97, "jump_Å": 0.6, "through": "2 Al, 3 Ti", "top_eV": 3.26}]}}}, "cell 2": {"search": "On the potential, 220 starts, 100 shakes of the lower sites and 557 rough paths gave sites at 87 places over 1 Å apart, and 54 saddles. No saddles were found to join 19 of the paths that were refined, which count by their highest points. In its further search for the lowest site, 1148 starts had the guest in a host atom's place, and that atom in a hole beside it.", "solution_energy_eV": {"r²SCAN": 3.74, "PBEsol": 3.77, "RPBE": 4.22}, "activation_energy_of_permeation_eV": {"r²SCAN": 6.66, "PBEsol": 6.47, "RPBE": 6.69}, "activation_energy_of_diffusion_eV": {"r²SCAN": 2.92, "PBEsol": 2.7, "RPBE": 2.46}, "r²SCAN": {"lowest_site": {"neighbours_Å": "Al 2.72, Ti 2.78, Ti 2.90, C 2.94, Al 3.07, C 3.08, C 3.08, Ti 3.22, Ti 3.55", "charge_e": -0.2, "cell's_moment_μB": {"with_the_guest": 0.0, "glass_alone": 0.0}, "wavenumbers_per_cm": "110, 221, 239", "partial_volume_Å³": 17.9, "estimated_change_at_a_relaxed_volume_eV": -0.12, "host's_largest_move_Å": "Al 3.25", "without_the_guest": "the glass relaxes to another state, at +1.38 eV on the searches' settings", "atoms_near": "Al 1.25 2.40 0.29; Ti 0.45 0.04 2.74; Ti 2.49 -0.86 -1.19; C 0.26 -2.20 1.93; Al -2.49 0.73 -1.64; C 2.71 1.35 -0.55; C 1.33 1.79 2.12; Al -1.72 -2.04 1.69; Al -0.87 2.61 -1.57; Ti 0.25 -3.21 -0.04; Al -1.97 -2.22 -1.32; Al -2.32 1.00 2.21; Al 0.38 -1.94 -2.74"}, "highest_saddle": {"neighbours_Å": "Al 2.55, Al 2.60, Al 2.65, Al 2.85, Al 3.07, Al 3.11, Al 3.22, Ti 3.45, Ti 3.56", "charge_e": -0.3, "cell's_moment_μB": {"with_the_guest": 0.0, "glass_alone": 0.0}, "wavenumbers_per_cm": "117, 197, 240", "partial_volume_Å³": 34.8, "estimated_change_at_a_relaxed_volume_eV": -0.42, "host's_largest_move_Å": "Al 2.10", "without_the_guest": "the glass relaxes to another state, at +0.32 eV on the searches' settings", "atoms_near": "Al -1.26 -1.51 1.62; Al 0.89 -2.44 -0.24; Al 1.63 1.74 -1.16; Al -1.51 1.82 -1.58; Al 1.50 0.73 2.58; Al -2.92 0.30 1.04; C -2.95 0.48 -0.96; Al 0.51 0.57 -3.12; C 2.76 -1.85 0.00; Al 2.84 -0.60 -1.65"}, "total_energies_over_the_lowest_site's_on_the_searches'_settings_eV": {"an_even_sample_of_the_places": [["6 Al, 3 Ti", 1.01], ["5 Ti", 1.57], ["4 Ti", 2.27], ["6 Al, 2 Ti", 2.2], ["2 Al, 2 C, 1 Ti", 2.68], ["4 Ti", 3.01], ["3 C, 5 Ti", 3.63], ["4 Ti", 4.45], ["1 Al, 1 Ti", 4.06], ["3 C, 5 Ti", 5.84]], "one_period_of_the_chain": [{"from": "4 Al, 1 C, 2 Ti", "site_eV": 2.89, "jump_Å": 2.1, "through": "7 Al, 2 Ti", "converged_saddle_eV": 2.99}, {"from": "8 Al, 1 C, 2 Ti", "site_eV": 2.27, "jump_Å": 0.9, "through": "7 Al, 1 C, 1 Ti", "top_eV": 2.44}, {"from": "6 Al, 1 C", "site_eV": 2.04, "jump_Å": 1.3, "through": "4 Al, 1 C, 1 Ti", "rough_path's_top_eV": 1.95}, {"from": "6 Al, 2 C, 3 Ti", "site_eV": 1.57, "jump_Å": 1.2, "through": "3 Al, 1 C, 1 Ti", "rough_path's_top_eV": 1.92}, {"from": "3 Al, 1 C, 1 Ti", "site_eV": 1.6, "jump_Å": 0.5, "through": "2 Al, 1 C, 1 Ti", "top_eV": 1.67}, {"from": "1 Al, 1 Ti", "site_eV": 1.46, "jump_Å": 0.1, "through": "1 Al, 1 Ti", "top_eV": 1.47}, {"from": "2 Al, 1 Ti", "site_eV": 1.53, "jump_Å": 0.4, "through": "2 Al, 1 Ti", "top_eV": 2.22}, {"from": "2 Al, 1 Ti", "site_eV": 2.12, "jump_Å": 1.5, "through": "7 Al, 3 Ti", "top_eV": 1.93}, {"from": "3 Al, 3 Ti", "site_eV": 1.82, "jump_Å": 0.1, "through": "3 Al, 3 Ti", "top_eV": 1.89}, {"from": "3 Al, 3 Ti", "site_eV": 1.92, "jump_Å": 0.0, "through": "3 Al, 3 Ti", "top_eV": 1.83}, {"from": "3 Al, 3 Ti", "site_eV": 1.8, "jump_Å": 1.5, "through": "7 Al, 4 Ti", "top_eV": 2.08}, {"from": "9 Al, 1 C, 2 Ti", "site_eV": 0.99, "jump_Å": 3.3, "through": "11 Al, 3 Ti", "rough_path's_top_eV": 2.98}, {"from": "6 Al, 2 Ti", "site_eV": 2.2, "jump_Å": 1.2, "through": "2 Al, 2 Ti", "top_eV": 2.32}, {"from": "2 Ti", "site_eV": 1.84, "jump_Å": 0.4, "through": "2 Ti", "top_eV": 1.76}, {"from": "2 Ti", "site_eV": 1.63, "jump_Å": 0.5, "through": "2 Ti", "top_eV": 1.75}, {"from": "1 Al, 1 C, 4 Ti", "site_eV": 1.81, "jump_Å": 3.7, "through": "2 Ti", "rough_path's_top_eV": 1.96}, {"from": "3 Ti", "site_eV": 1.21, "jump_Å": 0.0, "through": "3 Ti", "top_eV": 1.15}, {"from": "3 Ti", "site_eV": 1.07, "jump_Å": 0.5, "through": "1 Al, 3 Ti", "top_eV": 1.15}, {"from": "2 Al, 4 Ti", "site_eV": 1.01, "jump_Å": 1.3, "through": "1 Al, 3 Ti", "top_eV": 2.81}, {"from": "3 Al, 1 C, 3 Ti", "site_eV": 0.96, "jump_Å": 0.0, "saddle": "none on the potential"}, {"from": "3 Al, 1 C, 3 Ti", "site_eV": 1.26, "jump_Å": 0.5, "through": "3 Al, 1 C, 2 Ti", "top_eV": 1.26}, {"from": "3 Al, 1 C, 2 Ti", "site_eV": 1.24, "jump_Å": 0.4, "through": "3 Al, 1 C, 2 Ti", "top_eV": 1.56}, {"from": "3 Al, 1 C, 2 Ti", "site_eV": 1.51, "jump_Å": 2.8, "through": "7 Al, 3 Ti", "rough_path's_top_eV": 3.18}, {"from": "3 Al, 1 C, 3 Ti", "site_eV": 1.72, "jump_Å": 0.4, "through": "2 Al, 1 C, 3 Ti", "top_eV": 2.44}, {"from": "1 Al, 2 Ti", "site_eV": 2.26, "jump_Å": 0.3, "through": "1 Al, 2 Ti", "top_eV": 2.77}, {"from": "1 Al, 2 Ti", "site_eV": 2.76, "jump_Å": 1.6, "through": "4 Al, 1 C, 2 Ti", "rough_path's_top_eV": 2.87}]}}}, "cell 3": {"search": "On the potential, 220 starts, 100 shakes of the lower sites and 547 rough paths gave sites at 82 places over 1 Å apart, and 19 saddles. No saddles were found to join 12 of the paths that were refined, which count by their highest points. Of its 167 minima, 1 wasn't used, as the glass there had made a move that, on the potential, also lowers it without the guest. In its further search for the lowest site, 1138 starts had the guest in a host atom's place, and that atom in a hole beside it.", "solution_energy_eV": {"r²SCAN": 3.51, "PBEsol": 3.44, "RPBE": 3.71}, "no_activation_energy": "DFT converged no saddle at the highest top of the lowest chain. r²SCAN's single point at the potential's structure for that top lies 4.0 eV over the lowest site, in total energy on the searches' settings.", "r²SCAN": {"lowest_site": {"neighbours_Å": "Ti 2.67, C 2.85, Al 2.89, Ti 2.89, Ti 3.12", "charge_e": -0.16, "cell's_moment_μB": {"with_the_guest": 0.0, "glass_alone": 0.0}, "wavenumbers_per_cm": "161, 189, 200", "partial_volume_Å³": 31.2, "estimated_change_at_a_relaxed_volume_eV": -0.14, "host's_largest_move_Å": "C 2.74", "without_the_guest": "the glass relaxes to another state, at +0.95 eV on the searches' settings, and with only some of those moves to one at -0.04", "atoms_near": "Ti -1.09 0.95 2.24; C -1.89 -2.05 -0.57; Al 2.48 -1.38 -0.51; Ti 1.56 2.19 -1.06; C 0.06 1.66 -2.61; C 2.62 0.42 -1.61; Ti -1.85 2.04 -1.46; Al -1.62 -2.34 1.39; C 2.24 -1.81 1.50; Al 0.63 -1.82 2.72; C -2.49 -0.68 2.18"}, "total_energies_over_the_lowest_site's_on_the_searches'_settings_eV": {"an_even_sample_of_the_places": [["1 Al, 1 C, 4 Ti", 1.6], ["6 Al, 1 C, 3 Ti", 2.06], ["3 C, 4 Ti", 2.99], ["1 Al, 3 C, 5 Ti", 2.91], ["1 Al, 3 C, 5 Ti", 3.19], ["1 Al, 1 C, 5 Ti", 3.88], ["3 Al, 2 Ti", 3.87], ["1 C, 3 Ti", 4.32], ["1 Al, 1 C, 5 Ti", 5.05], ["1 C, 2 Ti", 5.55]]}}}}, "doubts": ["Some of these results are doubtful; see the notes after them."], "notes_on_the_results": {"doubts": ["In cell 1, at the lowest site one of the host's Ti atoms has moved 4.5 Å, to another place. The search can miss lower sites of that sort, and the way to this one wasn't calculated.", "In cell 1, the motion across the highest saddle is chiefly that of the host's atoms, so the guest's own vibrations give a poor prefactor.", "In cell 2, at the lowest site one of the host's Al atoms has moved 3.2 Å, to another place. The search can miss lower sites of that sort, and the way to this one wasn't calculated.", "In cell 3, some or all of the glass's moves at the lowest site lead, without the guest, to a state 0.05 eV lower in r²SCAN. That energy counts from the lower glass, and the values that rest on it are unsure by as much.", "In cell 3, at the lowest site one of the host's C atoms has moved 2.7 Å, to another place. The search can miss lower sites of that sort, and the way to this one wasn't calculated.", "The mean activation energies are over only 2 of the 3 cells."]}, "run_times": ["r²SCAN relaxation of the glass alone, in VASP, 3 runs (110 atoms): 512 to 672 s each on 16 vCPUs (AMD EPYC, Intel Xeon).", "a map of the guest's sites and hops on the learned potential PET-MAD-S 1.6, 3 runs (111 atoms): 5,425 to 6,994 s each on 32 vCPUs (AMD EPYC).", "r²SCAN single points, relaxations and vibrations at the guest's sites, in VASP, 7 runs (111 atoms): 525 to 3,996 s each on 32 vCPUs (AMD EPYC, Intel Xeon).", "final r²SCAN single point without spin, in VASP, 11 runs (110 to 111 atoms): 678 to 1,230 s each on 32 vCPUs (AMD EPYC, Intel Xeon).", "final r²SCAN single point with spin, in VASP, 3 runs (110 atoms): 1,358 to 2,277 s each on 32 vCPUs (AMD EPYC, Intel Xeon).", "r²SCAN single points with and without spin, in VASP, 8 runs (110 to 111 atoms): 416 to 1,255 s each on 16 vCPUs (AMD EPYC, Intel Xeon).", "final PBEsol single point without spin, in VASP, 11 runs (110 to 111 atoms): 247 to 577 s each on 32 vCPUs (AMD EPYC, Intel Xeon).", "final RPBE single point without spin, in VASP, 11 runs (110 to 111 atoms): 280 to 485 s each on 32 vCPUs (AMD EPYC, Intel Xeon).", "r²SCAN relaxation of the glass with its guest taken out, in VASP, 31 runs (110 atoms): 475 to 2,525 s each on 16 vCPUs (AMD EPYC, Intel Xeon).", "r²SCAN single points, saddles and vibrations along the guest's chains of hops, in VASP, 3 runs (111 atoms): 5,359 to 16,023 s each on 32 vCPUs (AMD EPYC, Intel Xeon).", "the guest in the host's atoms' places, on the learned potential PET-MAD-S 1.6, 3 runs (111 atoms): 2,392 to 2,749 s each on 32 vCPUs (AMD EPYC).", "r²SCAN single points of the guest's gas or crystal, in VASP (1 atoms): 42 s on 16 vCPUs (AMD EPYC).", "PBEsol single points of the guest's gas or crystal, in VASP (1 atoms): 31 s on 16 vCPUs (AMD EPYC).", "RPBE single points of the guest's gas or crystal, in VASP (1 atoms): 34 s on 16 vCPUs (AMD EPYC)."]}